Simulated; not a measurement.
{"material": "amorphous Zn₀.₈B₀.₂O₁.₁ on Si", "family": "amorphous insulators on silicon, germanium and other cubic channels", "design": {"channel": "Si", "host": "Zn", "guest": "B", "share": 0.2, "nitrogen": 0}, "what": "band alignment of amorphous Zn₀.₈B₀.₂O₁.₁ and Si(001), as the mean of 10 stacks", "method": "A stack is periodic, with two abrupt interfaces on Si(001), and has no native oxide, interlayer, hydrogen or fixed charge. The insulator has just enough extra anions to take the electrons of the faces' cut bonds. The insulator was melted and quenched between the faces by the learned potential PET-MAD, with every mass set to 25 u, under restraints that keep the channel whole, its back bonds free of anions, the anions apart and the film unpolarised. Then r²SCAN relaxed it for up to about eight steps at one k-point, with the channel's inner planes held, and lined up the two sides by the potentials at their atoms. The insulator's edges are medians over 6 cells of the glass alone, which PET-MAD quenched and r²SCAN relaxed. They are from PBE0 with 1/ε∞ of exact exchange, in one snapshot of PET-MAD's zero-point and 300 K vibrations. The channel's edges are HSE06's at r²SCAN's lattice, with the valence edge raised as spin–orbit coupling raises r²SCAN's. The code is our DFT code, but for the channel's lattice and spin–orbit shift and the glass's ε∞, which are VASP's. The optical permittivity is from r²SCAN in VASP.", "check_against_measurements": {"summary": "This method failed its check, against internal photoemission from one group on 12 channels and photoemission from seven groups on silicon. Between channels, a change in the insulator's conduction edge over the channel's valence edge was 0.68 eV off (root mean square), where 0.5 was allowed and predicting no change gives 0.70. A change of insulator was 0.69 eV off for electrons, against 0.64, and 0.87 for holes, against 0.92. Without silica, both were about twice as far off as predicting no change. Against internal photoemission, the conduction edges of insulators other than silica lay 0.5 eV too low on silicon, on average, and 0.5 eV too high on germanium. Barriers for holes were 0.7 eV too high on average, and Al₂O₃'s and HfO₂'s on silicon 0.9 to 2.3 eV too high. Nine of the alloy channels weren't compared, SiGe among them. The channel's gap, which the barrier for electrons subtracts, is unchecked, as are the density, the permittivity and the bonds.", "properties": {}}, "caveats": ["The potential feels no long-range field, and it sets where the ions near the interface end up, and so the interface's dipole. Melting eight pairs again in r²SCAN moved their mean barriers by up to 0.7 eV, and the standard errors leave that out.", "A stack has a gap if r²SCAN gives it over 0.3 eV at its one k-point. The others are averaged in, and the mean is unsound if they are the majority.", "By our own rule, a cell is partly crystallised if its cations' strongest Bragg peak is over half a perfect crystal's. Glassy ones have 0.15 to 0.4 of it, and some lie between.", "The hybrid's gaps of these glasses can miss those of real films by about 2 eV either way. Silica's is 9.9 eV against a measured 8.9 (Afanas'ev and Stesmans, 2000)."], "percent_of_stacks_with_a_gap": 40.0, "channel_gap_ev": 1.117, "values": {"electron_barrier_ev": null, "hole_barrier_ev": null, "insulator_gap_ev": 4.204, "density_g_cm3": 4.584, "optical_permittivity": 3.411}, "standard_errors_of_sampling": {"electron_barrier_ev": 0.091, "hole_barrier_ev": 0.092, "insulator_gap_ev": 0.067, "density_g_cm3": 0.059, "optical_permittivity": 0.041}, "standard_deviation_between_stacks_ev": 0.255, "with_the_glass_edges_from": {"r2scan": {"electron_barrier_ev": null, "hole_barrier_ev": null}, "hse06": {"electron_barrier_ev": null, "hole_barrier_ev": null}, "dielectric_dependent_pbe0_at_rest": {"electron_barrier_ev": null, "hole_barrier_ev": null}}, "partly_crystallised_but_counted_with_the_rest": {"stacks": "0 of 10", "cells_of_the_glass": "0 of 6"}, "definitions": "The barrier for holes is the channel's valence edge less the insulator's, and that for electrons is the insulator's conduction edge less the channel's. By our own rule, the glass's valence edge passes over one filled level for every 20 anions, which in oxides usually puts it 0.2 to 0.7 eV under the highest, and with nitrogen can put it further. Its conduction edge passes over up to as many empty levels that are spread over fewer than ten atoms.", "notes_on_the_results": {"why_null": "Most of this design's stacks have no gap, so charge can cross their interfaces and pin the line-up. The mean barriers are left null, as are those of each stack with no gap."}, "run_times": ["r²SCAN and HSE06 on the channel's crystal in our DFT code (8 atoms): 26 s on 16 vCPUs (Intel Xeon).", "melt, quench and vibrations of the glass with PET-MAD, 6 runs (147 atoms): 1,580 to 2,356 s each on 4 vCPUs (Intel Xeon).", "r²SCAN relaxation of the glass in our DFT code, 6 runs (147 atoms): 173 to 1,139 s each on 16 vCPUs (AMD EPYC, Intel Xeon).", "levels of the glass in our DFT code, once with HSE06 and twice with dielectric-dependent PBE0, 6 runs (147 atoms): 688 to 1,293 s each on 16 vCPUs (AMD EPYC, Intel Xeon).", "melt and quench of the insulator on the channel with PET-MAD, 10 runs (251 atoms): 679 to 1,970 s each on 16 vCPUs (AMD EPYC, Intel Xeon).", "r²SCAN relaxation of the stack in our DFT code, 10 runs (251 atoms): 156 to 364 s each on 16 vCPUs (AMD EPYC, Intel Xeon)."]}